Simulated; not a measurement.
{"formula": "Ba3ZnB5O10(PO4)", "space_group": "Pmn2_1", "property": "electric field gradients and quadrupole couplings", "method": {"name": "r²SCAN", "program": "dft", "known_error": "In our tests on 74 crystals, 83 quadrupole couplings of various elements lay typically 10% from the measured ones, and within 25% four times in five, though small ones can be far off."}, "notes": ["The gradients are for atoms at rest. Vzz is the tensor's principal value of largest size. A coupling is the size of eQVzz/h, for the isotope's tabulated quadrupole moment Q (Stone, IAEA, INDC(NDS)-0833, 2021). A site's number counts its element's sites in the structure's order.", "The remaining notes are on the crystal's structure and ground state.", "The gap in r²SCAN is typically 20 to 30% too narrow, by our tests."], "caution": "Some of these results are doubtful; see the notes after them.", "values": {"sites": {"Ba1": {"Vzz_1e21_V_per_m2": -11.5, "asymmetry": 0.97, "isotope": "137Ba", "quadrupole_coupling_size_MHz": 65.9, "highest_NQR_line_MHz": 37.8}, "Ba2": {"Vzz_1e21_V_per_m2": -7.75, "asymmetry": 0.8, "isotope": "137Ba", "quadrupole_coupling_size_MHz": 44.2, "highest_NQR_line_MHz": 24.3}, "Zn": {"Vzz_1e21_V_per_m2": 4.61, "asymmetry": 0.43, "isotope": "67Zn", "quadrupole_coupling_size_MHz": 13.6, "highest_NQR_line_MHz": 3.95}, "B1": {"Vzz_1e21_V_per_m2": 2.65, "asymmetry": 0.31, "Vzz_axis": "along c", "isotope": "11B", "quadrupole_coupling_size_MHz": 2.6, "highest_NQR_line_MHz": 1.32}, "B2": {"Vzz_1e21_V_per_m2": -0.3, "asymmetry": 0.51, "Vzz_axis": "at 31° to its shortest bond (to O)", "isotope": "11B", "quadrupole_coupling_size_MHz": 0.294, "highest_NQR_line_MHz": 0.153}, "B3": {"Vzz_1e21_V_per_m2": 2.51, "asymmetry": 0.27, "Vzz_axis": "at 89° to its shortest bond (to O)", "isotope": "11B", "quadrupole_coupling_size_MHz": 2.47, "highest_NQR_line_MHz": 1.25}, "P": {"Vzz_1e21_V_per_m2": 0.66, "asymmetry": 0.84}, "O1": {"Vzz_1e21_V_per_m2": 7.6, "asymmetry": 0.14, "isotope": "17O", "quadrupole_coupling_size_MHz": 4.7, "highest_NQR_line_MHz": 1.41}, "O2": {"Vzz_1e21_V_per_m2": -6.85, "asymmetry": 0.85, "isotope": "17O", "quadrupole_coupling_size_MHz": 4.24, "highest_NQR_line_MHz": 1.15}, "O3": {"Vzz_1e21_V_per_m2": 8.11, "asymmetry": 0.03, "isotope": "17O", "quadrupole_coupling_size_MHz": 5.02, "highest_NQR_line_MHz": 1.51}, "O4": {"Vzz_1e21_V_per_m2": -9.73, "asymmetry": 0.82, "isotope": "17O", "quadrupole_coupling_size_MHz": 6.02, "highest_NQR_line_MHz": 1.64}, "O5": {"Vzz_1e21_V_per_m2": 7.52, "asymmetry": 0.13, "isotope": "17O", "quadrupole_coupling_size_MHz": 4.66, "highest_NQR_line_MHz": 1.39}, "O6": {"Vzz_1e21_V_per_m2": 7.13, "asymmetry": 0.22, "isotope": "17O", "quadrupole_coupling_size_MHz": 4.41, "highest_NQR_line_MHz": 1.31}, "O7": {"Vzz_1e21_V_per_m2": 5.02, "asymmetry": 0.98, "isotope": "17O", "quadrupole_coupling_size_MHz": 3.11, "highest_NQR_line_MHz": 0.825}, "O8": {"Vzz_1e21_V_per_m2": 8.25, "asymmetry": 0.14, "isotope": "17O", "quadrupole_coupling_size_MHz": 5.1, "highest_NQR_line_MHz": 1.53}, "O9": {"Vzz_1e21_V_per_m2": 8.67, "asymmetry": 0.15, "isotope": "17O", "quadrupole_coupling_size_MHz": 5.37, "highest_NQR_line_MHz": 1.6}}}, "structure": {"cell": {"a": 10.372, "b": 7.083, "c": 8.222}, "sites": [["Ba", "2a", 0, 0.0286, 0], ["Ba", "4b", 0.2305, 0.4357, 0.2133], ["Zn", "2a", 0, 0.2406, 0.6081], ["B", "2a", 0, 0.5927, 0.4352], ["B", "4b", 0.1224, 0.8989, 0.4503], ["B", "4b", 0.2377, 0.0523, 0.7006], ["P", "2a", 0, 0.5663, 0.9362], ["O", "2a", 0, 0.3895, 0.0456], ["O", "2a", 0, 0.4025, 0.4178], ["O", "2a", 0, 0.5208, 0.7536], ["O", "2a", 0, 0.9708, 0.5102], ["O", "4b", 0.1157, 0.689, 0.4334], ["O", "4b", 0.1231, 0.6812, 0.9762], ["O", "4b", 0.1538, 0.1898, 0.7386], ["O", "4b", 0.1538, 0.9878, 0.2929], ["O", "4b", 0.2276, 0.9303, 0.5688]], "relaxed_in": "r²SCAN", "starting_structure": "a calculated one from the Materials Project"}, "ground_state": {"method": "r²SCAN", "program": "dft", "energy_above_hull_meV_per_atom": 0, "magnetic_order": "none"}, "notes_on_the_results": {"notes": ["By Löwdin's projections, B1's p orbital along the axis of Vzz holds 0.54 electrons, and the two across it 0.63 each on average; B2's p orbital along the axis of Vzz holds 0.58 electrons, and the two across it 0.58 each on average; B3's p orbital along the axis of Vzz holds 0.55 electrons, and the two across it 0.63 each on average. These counts move charge from anions to cations, so they compare only between sites with like neighbours, and to about 0.03 electron. In our tests an imbalance of under 0.2 electron followed the gradient poorly.", "Where the asymmetry is near 1, Vzz's sign and axis say little."]}, "run_times": {"this_property": ["r²SCAN single point with electric field gradients (48 atoms, 72 k-points): 33 s on 16 vCPUs (AMD EPYC).", "r²SCAN single point (48 atoms, 72 k-points): 85 s on 16 vCPUs (AMD EPYC).", "Together these used 31 vCPU-minutes."]}}